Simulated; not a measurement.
{"fragment": "Ta(HN(CH3)2)(N(CH3)2)4(NH)", "formula": "TaC10H32N6", "face": "ε-TaN(10-11)", "about": "Part of a network of reactions for the thermal atomic layer deposition of TaN on itself. The slab was cut from the crystal at rev-vdW-DF2's lattice (a = 5.210, c = 2.913 Å), and is 9.2 Å thick, with its lowest 58% of atoms held and N outermost. In rev-vdW-DF2 it had the lowest surface energy of 12 endings with the film's own formula, of 4 low-index faces that aren't polar, each in its smallest cell. In rev-vdW-DF2's tests of this slab with Cl, CO and an adatom, a finer k-mesh than the energies' moved an energy of adsorption by up to 0.02 eV (0.7%), a wider cell (where the site was the same) by 0.006 eV (0.3%), and more held layers by 0.03 eV (1.1%), where the percentages are of those energies' mean size. Vibrations are taken on a rigid slab, so by the reduced mass the stretch of a bond to one of its N, other than H's, can be a quarter or more too low. The film is taken to be this form of the crystal, though it may grow in another, or be amorphous.", "method": "Plane-wave PAW DFT. rev-vdW-DF2 made the structures and vibrations, from starts that learned potentials proposed, and r²SCAN+rVV10, optB88-vdW and RPBE are single points on those structures. optB88-vdW is close kin to rev-vdW-DF2, so their agreement shows little, and RPBE has no dispersion, so it binds large fragments too weakly. A star marks what is adsorbed. Each fragment is alone in its cell on a clean face, where a film that grows is crowded and rough. Energies are electronic, with no zero-point energy unless they say so. The slab is Ta84N84, with its lowest 98 atoms held, in a cell of 1.96 nm² by 30 Å, with a dipole correction. Its k-mesh is 2×2 shifted for structures and 2×2 shifted for energies, which are extrapolated from a Gaussian smearing of 0.2 eV. Each energy had a search for lower electronic states. rev-vdW-DF2's also tested for a magnet, and the other methods have spin only where it found one. Free molecules and solids were relaxed in rev-vdW-DF2 too, in cells and meshes of their own, and each method has one cutoff for them and the slab. Atoms count as bonded within 1.22 times the sum of their covalent radii plus 0.1 Å, and hollows of different stacking aren't told apart. Wavenumbers are with the slab held still, so by the reduced mass the stretch of a bond to one of its atoms is too low, by up to about half where that atom is much the lighter.", "search": "The learned potential PET-MAD relaxed 112 starts, which were made by docking it at random sites. It then tried 96 changes to the lowest. Another learned potential relaxed 144 more starts. DFT relaxed 4 of the proposed structures.", "known_errors": ["Against 9 binding energies of H, O and small molecules on Ru, Rh and Ir, derived from measurements, the mean absolute error was 0.33 eV (29% of the mean size) in rev-vdW-DF2, 0.49 (43%) in r²SCAN+rVV10, 0.33 (29%) in optB88-vdW and 0.29 (25%) in RPBE. In rev-vdW-DF2, all of them were too strong. RPBE's error is mostly that of NH₃ and two alkanes, which it binds too weakly or not at all. In rev-vdW-DF2, 7 differences between them of over 0.2 eV (0.61 on average) were 25% off, and 100% had the right sign. So rev-vdW-DF2 missed our pass mark (0.2 eV and 25%, with differences under 50% off and 85% right in sign). Trends between faces are barely tested. No measured case had a halogen, a precursor or a large ligand, or was on Mo or a compound.", "In all 26 whole reactions that were checked against tabulated enthalpies (of metal halides, carbonyls and RuO₄), all four methods put the way from the gaseous precursor to the film too far uphill, by a mean 1.6 to 1.9 eV a molecule (47% to 57% of the mean size). Their spread doesn't show this error, and how it's shared among the steps is unknown.", "A random 75 early fragments were searched again, about three times as hard and from another seed. In rev-vdW-DF2 that found a state over 0.1 eV lower (3% of a mean formation energy) in 6 of them, by at most 0.8 eV. The larger ones among them had had about 50 to 65 starts on PET-MAD, where later ones have 112."], "first_starts_that_became_something_else_on_PET-MAD": {"Ta(HN(CH3)2)(N(CH3)2)3(NH)* + N(CH3)2*": 34, "Ta(N(CH3)2)4(NH)* + HN(CH3)2*": 20, "Ta(N(CH3)2)3(NH)* + HN(CH3)2* + N(CH3)2*": 12, "Ta(N(CH3)2)2(NH)* + HN(CH3)2* + 2 N(CH3)2*": 4, "others": 8}, "formation_energy_eV": {"reaction": "Ta(solid) + 10 CH4(g) + 6 NH3(g) → Ta(HN(CH3)2)(N(CH3)2)4(NH)* + 13 H2(g)", "rev-vdW-DF2": 5.13, "r²SCAN+rVV10": 5.68, "optB88-vdW": 4.35, "RPBE": 11.48, "range": "7.13 eV, 107% of their mean size (1.33 eV without RPBE)", "signs": "agree"}, "in_rev-vdW-DF2": {"bonded": "Ta to 1 Ta; C to 1 Ta; N to 1 Ta; N to 2 Ta", "bonds_to_the_slab_Å": {"Ta1–Ta(s)": [3.54], "C35–Ta(s)": [2.78], "N43–Ta(s)": [2.36], "N48–Ta(s)": [2.19, 2.2]}, "own_bonds_Å": {"Ta1–N6": 2.5, "C2–N6": 1.48, "N6–C8": 1.48, "Ta1–N16": 2.02, "C12–N16": 1.46, "N16–C17": 1.46, "Ta1–N25": 2.08, "C21–N25": 1.46, "N25–C26": 1.46, "Ta1–N34": 2.03, "C30–N34": 1.47, "N34–C35": 1.46, "Ta1–N43": 2.33, "C39–N43": 1.48, "N43–C44": 1.48, "Ta1–N48": 2.1}, "bader_charge_e": -0.57, "bader_charges_e": {"Ta1": 2.53, "C2": 0.26, "N6": -1.0, "C8": 0.31, "C12": 0.33, "N16": -1.1, "C17": 0.33, "C21": 0.34, "N25": -1.11, "C26": 0.33, "C30": 0.31, "N34": -1.13, "C35": 0.23, "C39": 0.27, "N43": -1.16, "C44": 0.28, "N48": -1.42}, "work_function_eV": {"clean": 4.27, "with_it": 2.91}, "d_band_centre_of_the_bonded_atoms_when_clean_eV": 0.88, "largest_move_of_a_slab_atom_Å": 0.21, "wavenumbers_cm-1": "38 45 60 82 85 88 105 128 133 134 140 153 157 172 187 193 200 206 209 216 224 233 242 244 248 256 261 265 273 281 291 297 303 314 321 325 329 340 347 364 374 407 426 442 445 451 483 521 531 541 589 595 875 880 908 924 933 949 991 998 1001 1015 1022 1024 1032 1038 1055 1061 1063 1078 1091 1097 1103 1107 1110 1112 1116 1120 1182 1186 1209 1219 1221 1245 1325 1370 1379 1381 1386 1388 1402 1406 1407 1411 1412 1414 1421 1422 1424 1430 1430 1434 1436 1441 1441 1446 1448 1449 1456 1457 1461 1462 1468 1471 1493 2710 2846 2856 2857 2863 2873 2877 2881 2885 2892 2896 2897 2907 2908 2918 2918 2925 2929 2956 2996 3026 3032 3034 3042 3046 3051 3063 3066 3074 3076 3207 3370", "poses_and_their_eV_above_it_on_the_structures_mesh": [["Ta to 1 Ta; C to 1 Ta; N to 1 Ta; N to 2 Ta", 0.0], ["Ta to 1 Ta; N to 1 Ta; N to 2 Ta", 0.07], ["Ta to 1 Ta; N to 1 Ta (×2); N to 2 Ta", 0.13], ["Ta to 1 N and 1 Ta; C to 1 Ta (×2); H to 1 Ta (×2); N to 1 Ta; N to 2 Ta", 0.17]], "structure_Å": "Ta1 0.00 0.00 2.65; C2 0.63 3.44 2.97; H3 0.49 4.36 3.57; H4 1.70 3.32 2.76; H5 0.09 3.54 2.02; N6 0.14 2.25 3.72; H7 -0.86 2.43 3.90; C8 0.81 2.21 5.04; H9 0.52 1.31 5.58; H10 1.89 2.18 4.88; H11 0.57 3.10 5.63; C12 2.53 -0.66 4.26; H13 2.85 0.01 5.08; H14 3.43 -1.21 3.92; H15 1.82 -1.39 4.67; N16 1.96 0.09 3.14; C17 3.00 0.98 2.63; H18 3.89 0.39 2.36; H19 2.68 1.50 1.72; H20 3.31 1.72 3.38; C21 -0.59 -1.57 5.31; H22 0.11 -2.25 4.82; H23 -0.14 -1.26 6.28; H24 -1.51 -2.14 5.56; N25 -0.90 -0.41 4.49; C26 -1.88 0.36 5.23; H27 -2.80 -0.23 5.40; H28 -2.18 1.28 4.72; H29 -1.50 0.63 6.24; C30 -0.89 -3.01 2.62; H31 -0.55 -3.68 3.44; H32 -1.07 -3.65 1.74; H33 -1.84 -2.55 2.92; N34 0.13 -2.00 2.34; C35 1.40 -2.68 2.07; H36 1.74 -3.25 2.96; H37 2.19 -1.94 1.83; H38 1.27 -3.48 1.30; C39 -3.06 -0.07 2.13; H40 -3.29 -0.16 3.21; H41 -2.80 -1.06 1.73; H42 -4.00 0.22 1.63; N43 -2.00 0.93 1.89; C44 -2.56 2.22 2.32; H45 -2.91 2.20 3.38; H46 -1.87 3.05 2.16; H47 -3.46 2.46 1.71; N48 0.45 0.70 0.71; H49 0.96 1.56 0.97; Ta(s) -1.38 1.24 -0.37; Ta(s) 2.35 -2.50 -0.53; Ta(s) 1.44 0.25 -1.19"}, "run_times": ["a search for a fragment's poses with the learned potential PET-MAD (217 atoms): 6,187 s on 16 vCPUs (Intel Xeon).", "relaxations with a learned potential, and not DFT (217 atoms): 56 s on one shared H100.", "rev-vdW-DF2 relaxation of a slab, 5 runs (168 to 217 atoms): 202 to 2,720 s each on 16 vCPUs (AMD EPYC, Intel Xeon).", "a run of the DFT code that needed more memory, 3 runs (168 to 217 atoms): 348 to 1,104 s each on 16 vCPUs (AMD EPYC, Intel Xeon).", "rev-vdW-DF2 single point on a slab, with a search for lower electronic states, 3 runs (168 to 217 atoms): 668 to 2,138 s each on 32 vCPUs (AMD EPYC, Intel Xeon).", "r²SCAN+rVV10 single point on a slab, with a search for lower electronic states, 2 runs (168 to 217 atoms): 951 to 1,647 s each on 16 vCPUs (Intel Xeon).", "optB88-vdW single point on a slab, with a search for lower electronic states, 2 runs (168 to 217 atoms): 178 to 292 s each on 16 vCPUs (AMD EPYC, Intel Xeon).", "RPBE single point on a slab, with a search for lower electronic states, 2 runs (168 to 217 atoms): 332 to 428 s each on 16 vCPUs (Intel Xeon).", "rev-vdW-DF2 single point on a slab, with a search for lower electronic states (168 atoms): 150 s on 16 vCPUs (AMD EPYC).", "rev-vdW-DF2 force constants of an adsorbate by finite differences in the DFT code, 9 runs (217 atoms): 3,132 to 13,190 s each on 16 vCPUs (AMD EPYC, Intel Xeon)."]}